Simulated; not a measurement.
{"formula": "Zr3VFe4", "space_group": "P4/mmm", "property": "Bader charges", "method": {"name": "r²SCAN, with Bader's analysis of the density", "program": "our DFT code", "known_error": "In our tests on over 100 crystals, our DFT code's and VASP's mean charges of an element differed by 0.01 e in the median, and by about 0.3 e at most, in perchlorates, where our DFT code's match a calculation with all the electrons."}, "notes": ["Sites are numbered by element in the order of the structure's list, and are given only where an element's atoms differ by 0.05 e or more.", "A Bader charge is not an oxidation state: in a salt it's usually smaller, and in an alloy it also counts how the atoms share the space.", "Our own script averages the atoms' charges, and gives any maximum of the density on a bond between two like atoms of a non-metal or metalloid to those atoms.", "Electrons between the atoms, as in an electride, count as an atom's unless the density has a maximum there.", "The remaining notes are on the crystal's structure and ground state.", "r²SCAN puts the magnetic metals Cr, Fe and Co too low in energy beside many of their compounds, so one that has been made can seem unstable, most of all where that element is among its competing phases.", "r²SCAN can give a metal moments that are too large, or that the real one lacks, and can choose the wrong order."], "caution": "The crystal's structure or ground state is in some doubt; see the notes after the results.", "values": {"mean_charges_e": {"Zr": 1.21, "V": 0.74, "Fe": -1.1}, "charges_of_unlike_sites_e": {"Fe1": -1.26, "Fe2": -0.93}, "mean_basin_volumes_Å3": {"Zr": 14.6, "V": 12.1, "Fe": 17.6}}, "structure": {"cell": {"a": 3.151, "c": 12.71}, "sites": [["Zr", "1a", 0, 0, 0], ["Zr", "2g", 0, 0, 0.2542], ["V", "1b", 0, 0, 0.5], ["Fe", "2h", 0.5, 0.5, 0.1293], ["Fe", "2h", 0.5, 0.5, 0.3923]], "relaxed_in": "r²SCAN", "starting_structure": "a guess, made by putting other elements into a known structure and scaling its cell"}, "ground_state": {"method": "r²SCAN", "program": "our DFT code", "energy_above_hull_meV_per_atom": 142, "magnetic_order": "ferrimagnetic", "kind_of_order_is_decided_in_this_method": false}, "notes_on_the_results": {"notes": ["The remaining notes are on the crystal's structure and ground state.", "The magnetic order is undecided, since the lowest states are too close to rank with confidence."]}, "run_times": {"this_property": ["Our DFT code, r²SCAN single point with Bader charges (8 atoms, 676 k-points, spin-polarised): 81 s on 4 vCPUs (AMD EPYC)."]}}